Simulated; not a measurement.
{"formula": "C6H14ClGdN10O7", "space_group": "P-1", "property": "magnetic ordering temperature, exchange couplings and magnons", "method": {"name": "r²SCAN+rVV10 fit to collinear orders' energies, with a classical Monte Carlo", "program": "The DFT code and UppASD 6.0.2", "known_error": "Our tests had too few crystals with such spins to give its error."}, "notes": ["These values belong to the calculated collinear order, which may well not be the real one, and another order would have others.", "The couplings are from the energies of collinear orders, with the relaxed crystal held. 11 runs were made, in cells of up to 156 atoms. The k-meshes have 8 to 18 points.", "The model leaves out anisotropy, which can hold a collinear order against a small gain.", "The Curie–Weiss temperature is much rougher than an ordering temperature, and can have the wrong sign where couplings compete.", "A coupling's neighbours are the number of such pairs that an atom of its first site has, on average.", "With the same couplings, quantum spins S would have mean-field and Curie–Weiss temperatures (S + 1)/S times as large as these classical ones.", "The model leaves out the spins' dipolar energy, which matters where they order at a few kelvin.", "The remaining notes are on the crystal's structure and ground state.", "The gap in r²SCAN+rVV10 is typically 20 to 30% too narrow, by our tests.", "r²SCAN+rVV10 can choose the wrong magnetic order, or give one to a crystal that really has none."], "caution": "Some of these results are doubtful; see the notes after them.", "values": {"curie_temperature_K": null, "mean_field_temperature_K": null, "curie_weiss_temperature_K": -0.33, "model_keeps_the_order": false, "magnon_bandwidth_meV": null, "mean_spins_with_what_they_induce_μB": {"Gd": 7.0}, "chief_couplings": [{"pair": "Gd–Gd", "distance_Å": 4.02, "neighbours": 1, "J_meV": -0.09}, {"pair": "Gd–Gd", "distance_Å": 6.58, "neighbours": 1, "J_meV": 0.0}]}, "structure": {"cell": {"a": 9.019, "b": 10.056, "c": 9.894, "alpha": 61.14, "beta": 76.87, "gamma": 86.73}, "sites": [["Gd", "2i", 0.151, 0.1152, 0.0328], ["C", "2i", 0.0899, 0.2285, 0.7217], ["C", "2i", 0.1067, 0.2723, 0.5486], ["C", "2i", 0.2248, 0.8321, 0.9331], ["C", "2i", 0.2456, 0.5156, 0.9034], ["C", "2i", 0.358, 0.7413, 0.9049], ["C", "2i", 0.3653, 0.4097, 0.4237], ["O", "2i", 0.0094, 0.1093, 0.826], ["O", "2i", 0.0601, 0.099, 0.2906], ["O", "2i", 0.093, 0.7844, 0.9492], ["O", "2i", 0.1618, 0.3059, 0.7566], ["O", "2i", 0.2621, 0.9501, 0.9337], ["O", "2i", 0.3166, 0.9449, 0.2073], ["O", "2i", 0.4156, 0.1924, 0.8993], ["N", "2i", 0.1649, 0.5457, 0.3851], ["N", "2i", 0.2134, 0.585, 0.7588], ["N", "2i", 0.2118, 0.4027, 0.447], ["N", "2i", 0.2262, 0.3677, 0.0079], ["N", "2i", 0.2848, 0.349, 0.1303], ["N", "2i", 0.2862, 0.6337, 0.3266], ["N", "2i", 0.3143, 0.5838, 0.9633], ["N", "2i", 0.336, 0.4761, 0.1063], ["N", "2i", 0.4134, 0.5559, 0.348], ["N", "2i", 0.4504, 0.2889, 0.4726], ["H", "2i", -0.0035, 0.2978, 0.5174], ["H", "2i", 0.0475, 0.9215, 0.6543], ["H", "2i", 0.1222, 0.0632, 0.3693], ["H", "2i", 0.1492, 0.1762, 0.5316], ["H", "2i", 0.1584, 0.5162, 0.7351], ["H", "2i", 0.1843, 0.6944, 0.7164], ["H", "2i", 0.2947, 0.835, 0.247], ["H", "2i", 0.3206, 0.9523, 0.3015], ["H", "2i", 0.4076, 0.7952, 0.7774], ["H", "2i", 0.4086, 0.1876, 0.4934], ["H", "2i", 0.445, 0.7448, 0.9636], ["H", "2i", 0.4501, 0.291, 0.8037], ["H", "2i", 0.4709, 0.1162, 0.8781], ["H", "2i", 0.4357, 0.6888, 0.5715], ["Cl", "2i", 0.2791, 0.9603, 0.522]], "relaxed_in": "r²SCAN+rVV10", "starting_structure": "a measured one from the Crystallography Open Database"}, "ground_state": {"method": "r²SCAN+rVV10", "program": "dft", "energy_above_hull_meV_per_atom": 186, "magnetic_order": "ferromagnetic", "kind_of_order_is_decided_in_this_method": false}, "notes_on_the_results": {"notes": ["They are fitted to E = −Σ J e·e over pairs of unit vectors, so a positive J favours parallel spins. There are 4 couplings, out to 8.2 Å, which take in those of longer bonds. Of the couplings, 2 are too small to tell from none, and taken as none. The fit misses the energies by 0.00 meV per spin, where those energies span 0.09 meV per spin. One of the orders lies 0.09 meV per spin below the calculated order.", "All of one atom's couplings add up to: Gd −0.09 meV.", "Cooled in UppASD, the model ends in a spiral or canted state, 0.09 meV per spin below this order. In that state the Gd–Gd pairs at 4.02 Å that are parallel in this order have a mean cosine of −1.00, and the Gd–Gd pairs at 6.58 Å that are parallel in this order have a mean cosine of −1.00.", "In a classical Monte Carlo (UppASD) it is disordered even at a twenty-fifth of the 0.33 K of mean field, so no ordering temperature or magnons are given. Its couplings of over a twentieth of the strongest join the spins only into small groups.", "The remaining notes are on the crystal's structure and ground state.", "Its volume ends 6% smaller than in the measured structure from which it began. The calculation leaves out thermal and zero-point expansion.", "The magnetic order is undecided, since the lowest states are too close to rank with confidence.", "The gap depends on the order: in r²SCAN+rVV10 and on the same k-points, another state, with opposed spins and no net moment, has a gap that is 0.05 eV wider."]}, "run_times": {"this_property": ["r²SCAN+rVV10 single point, 11 runs (spin-polarised): from 17 s (78 atoms, 18 k-points) to 57 s (156 atoms, 12 k-points) on 16 vCPUs (AMD EPYC), summing to 7.7 min.", "UppASD, classical Heisenberg Monte Carlo temperature scan with the model's ground state (2 spins and 2 couplings per cell, supercells of some thousands of spins): 18 s on 16 vCPUs (AMD EPYC).", "Together these used 2.1 vCPU-hours."]}}